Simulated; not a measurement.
{"subject": "A step of wet etching: the Si–N bond of Si(OH)₃–NHBH₂, attacked in water by F⁻, with 3 further water molecules", "context": "The cluster is a free molecule that stands for one site of SiBN, with no lattice to hold it. The etchant is met in ammonium fluoride and buffered HF. Clusters and etchants are crossed systematically, so this needn't be a workable etch, and one step's rate isn't a film's etch rate.", "cluster_smiles": "B[NH:2][Si:1](O)(O)O", "etchant_smiles": "[F-:3]", "numbered_atoms": "1 is the centre, 2 leaves it, and 3 or an atom like it attacks. Protons on N, O, S and halogens are free to move, so the names are of the starting forms.", "total_charge": -1, "method": {"search": "A learned potential (OrbMol-v2), with a correction for the solvent that we fitted to DFT, searched at random for the complexes, intermediates and saddles, with protons passing directly or by way of the other molecules. It kept only paths on which the named etchant breaks the named bond, though a water may bind the centre too, and which leave the cluster's other bonds whole. So an attack by another of the molecules, on another bond or on a capping group may be faster. Most of that search ran on a quicker network that we taught to copy the potential, which then refined the lowest. All structures are closed shells, so no path by way of radicals, or of the solid's own electrons and holes, was searched.", "structures_and_vibrations": "B3LYP-D4 in PySCF, in a C-PCM continuum of water with SMD's radii (but at least 2 Å for metals), then converged the lowest candidates, followed each saddle downhill to both its ends by relaxations in short steps, and gave the vibrations, by differences of its forces. Its basis is def2-SVP on H to F, and def2-TZVP on heavier atoms without the main groups' f functions, with diffuse functions on N, chalcogens and halogens. Every structure, vibration and energy here is from DFT or beyond. ", "energies": "Final energies are single points by PySCF, in the def2-TZVPD basis with density fitting, in SMD's continuum of water at 25 °C, with SMD18's radii for Br and I and at least 2 Å for each metal. Elements past Kr have def2's scalar-relativistic core potentials, and there is no other relativity, no spin–orbit coupling and no counterpoise correction. The second continuum is C-PCM, with 1.2 times the van der Waals radii (1.32 Å for H, and at least 2.4 Å for metals) and no surface tensions. The values in a vacuum are on the same structures. There most ions with two or more negative charges don't bind their last electrons, which only the basis holds in. CCSD(T) is a composite estimate of its basis limit in a vacuum, with ωB97M-V's solvation energy added: Hartree–Fock in quadruple zeta, MP2's correlation extrapolated from triple and quadruple zeta (both by PySCF), and Psi4's DLPNO-CCSD(T) less its local MP2 in triple zeta, with its normal cut-offs, but for a tight one on pairs and looser ones on triples. The bases are jun-cc-pV(n+d)Z for H, B to F and Al to Cl, cc-pwCVnZ for the d block, and aug-cc-pwCVnZ less its highest diffuse shell for the heavier p block, with core potentials from Cu on. The d block's outer cores and the heavier p block's d shells are correlated, and other cores are frozen. On 14 small reactions of ours, the local approximation was 0.014 eV (0.6% of their mean size) from canonical CCSD(T) on average, and at most 0.04 eV (3%), and bound every complex a little too weakly.", "charges_and_bond_orders": "Charges, Wiberg's bond orders (both in intrinsic atomic orbitals) and frontier levels are ωB97M-V's in SMD. Atoms are numbered by their lines in that point's own structure, and angles are in degrees.", "free_energies": "A free energy adds to each method's energy the zero-point and thermal terms of a rigid rotor and harmonic oscillator, with Grimme's free-rotor entropy for soft modes, at 1 mol/L. Each state is the lowest arrangement that was found for it, with no symmetry number or entropy of conformers, so values are for one bond. Changes of conformer and of hydrogen bonds, the moves of protons away from an intermediate's centre or within the reactants' and products' complexes, and a metal's uptake of water are all taken to be fast.", "barriers_and_rates": "The barrier is the largest rise in free energy along the path, from the separate reactants, their complex, or any intermediate that is reached before that rise's top. B3LYP-D4, with estimated thermal terms, judges which minima off the path are so reached. But where such a minimum seemed deep enough to raise the barrier, and its way in lay within about 30 kJ/mol of that top, ωB97M-V at 25 °C settles it for all methods. Every method's barrier is along the path that is lowest by ωB97M-V, which needn't be its own lowest. Rates are Eyring's, with no tunnelling or recrossing. The continuum is that of pure water at 25 °C at every temperature, which is a rough stand-in for a hot or concentrated bath, and its own entropy is counted in the energy. Bringing molecules together costs a gas's entropy here, so a barrier from the separate reactants probably grows too fast with temperature, by roughly 15 kJ/mol in 100 K, and these rates give no reliable activation energy."}, "known_errors": "These calculations missed their check against measurements, in every method. On 31 measured rates of molecules in water, ωB97M-V's barriers are 13 kJ/mol (17%) off on average, which is over a hundredfold in rate. It orders 49 of 53 clearly different pairs of molecules' rates rightly, but its differences are about as far off as the measured ones are large. Against 19 etch rates of Si, Ge and their compounds, each taken as one site's barrier, it's 27 kJ/mol (30%) off, and orders only 16 of 21 clear pairs rightly, so it doesn't predict selectivities. Its 22 activation energies are 30 kJ/mol (51%) too low on average. No molecule tested an oxidation, fluoride's attack on Si, or any bond of Si or Ge but Si–O, and nothing tested HfO₂, ZrO₂, a low-k film or any III–V compound but AlN. For Si–N bonds, ωB97M-V's barriers are 38 kJ/mol (40%) too low on average against six etch rates of silicon nitride, and they wrongly make it faster than silica in dilute HF. In our own tests, three new searches in place of the one, with an earlier and less thorough way of following them up, moved 102 barriers by 4 kJ/mol (6%) on average, 13 of them by over 10, and by at most 26. Converging and vibrating the structures again in a triple-zeta basis on every atom moved 21 smaller cases' barriers by 1.2 kJ/mol (1.4%) on average, and by at most 4. The forces leave out the grid's response. Adding it, on a finer grid, moved 34 structures' free energies by 0.3 kJ/mol on average (0.4% of a typical barrier), and by at most 3.", "separate_reactants": {"about": "The zero of every level is the cluster alone at 1 mol/L, and the etchant together with its waters at 1 mol/L, each in the continuum.", "cluster": {"centre": "Si3", "centre's_charge": 1.93, "centre's_neighbours": [{"atoms": "Si3–N2", "group": "NH(B), which leaves", "length_ang": 1.727, "bond_order": 0.69, "charge": -0.98, "hydrogen_bonds_accepted": 0}, {"atoms": "Si3–O4", "group": "OH", "length_ang": 1.638, "bond_order": 0.76, "charge": -0.91, "hydrogen_bonds_accepted": 0, "angle_from_the_leaving_atom": 103}, {"atoms": "Si3–O5", "group": "OH", "length_ang": 1.637, "bond_order": 0.75, "charge": -0.91, "hydrogen_bonds_accepted": 0, "angle_from_the_leaving_atom": 113}, {"atoms": "Si3–O6", "group": "OH", "length_ang": 1.637, "bond_order": 0.75, "charge": -0.91, "hydrogen_bonds_accepted": 0, "angle_from_the_leaving_atom": 114}], "highest_filled_eV": -10.914, "lowest_empty_eV": 0.656}, "etchant_with_its_waters": {"molecules": "F⁻ + 3 H₂O", "highest_filled_eV": -11.043, "imaginary_modes_counted_as_real_per_cm": ["44i"]}}, "mechanism": "associative: the centre takes a new group, and the bond breaks afterwards", "lowest_path_found": [{"point": "the reactants' complex", "molecules": "BSiH₆NO₃ + F⁻ + 3 H₂O", "free_energy_at_25_C_kJ_per_mol": {"ωB97M-V": 10.5, "PBE0-D3(BJ)": 5.0, "r²SCAN-D4": 0.3, "LC-ωPBE-D3(BJ)": 14.6, "CCSD(T)": 14.1, "ωB97M-V in C-PCM": 1.7}, "energy_without_thermal_terms_by_ωB97M-V_kJ_per_mol": -61.6, "centre": "Si3", "centre's_charge": 1.9, "centre's_neighbours": [{"atoms": "Si3–N2", "group": "NH(B), which leaves", "length_ang": 1.739, "bond_order": 0.67, "charge": -0.97, "hydrogen_bonds_accepted": 0}, {"atoms": "Si3–O4", "group": "OH", "length_ang": 1.635, "bond_order": 0.77, "charge": -0.95, "hydrogen_bonds_accepted": 0, "angle_from_the_leaving_atom": 103}, {"atoms": "Si3–O5", "group": "OH", "length_ang": 1.639, "bond_order": 0.76, "charge": -0.95, "hydrogen_bonds_accepted": 0, "angle_from_the_leaving_atom": 111}, {"atoms": "Si3–O6", "group": "OH", "length_ang": 1.632, "bond_order": 0.78, "charge": -0.96, "hydrogen_bonds_accepted": 0, "angle_from_the_leaving_atom": 109}]}, {"point": "saddle 1", "what": "Between the two ends of its descents, Si3–F7 forms.", "unstable_mode_per_cm": "153i", "that_mode_mostly_changes": ["Si3–F7"], "free_energy_at_25_C_kJ_per_mol": {"ωB97M-V": 37.1, "PBE0-D3(BJ)": 44.2, "r²SCAN-D4": 33.5, "LC-ωPBE-D3(BJ)": 48.6, "CCSD(T)": 41.3, "ωB97M-V in C-PCM": 37.3}, "energy_without_thermal_terms_by_ωB97M-V_kJ_per_mol": -38.4, "centre": "Si3", "centre's_charge": 1.88, "centre's_neighbours": [{"atoms": "Si3–N2", "group": "NH(B), which leaves", "length_ang": 1.756, "bond_order": 0.66, "charge": -0.96, "hydrogen_bonds_accepted": 0}, {"atoms": "Si3–O4", "group": "OH", "length_ang": 1.685, "bond_order": 0.65, "charge": -0.94, "hydrogen_bonds_accepted": 0, "angle_from_the_leaving_atom": 102}, {"atoms": "Si3–O5", "group": "OH", "length_ang": 1.662, "bond_order": 0.72, "charge": -0.92, "hydrogen_bonds_accepted": 0, "angle_from_the_leaving_atom": 118}, {"atoms": "Si3–O6", "group": "OH", "length_ang": 1.652, "bond_order": 0.75, "charge": -0.93, "hydrogen_bonds_accepted": 0, "angle_from_the_leaving_atom": 116}, {"atoms": "Si3–F7", "group": "F", "length_ang": 2.169, "bond_order": 0.23, "charge": -0.66, "hydrogen_bonds_accepted": 2, "angle_from_the_leaving_atom": 81}]}, {"point": "intermediate 1", "what": "an adduct", "molecules": "BSiH₆NO₃F⁻ + 3 H₂O", "free_energy_at_25_C_kJ_per_mol": {"ωB97M-V": 29.3, "PBE0-D3(BJ)": 32.9, "r²SCAN-D4": 26.8, "LC-ωPBE-D3(BJ)": 39.0, "CCSD(T)": 27.1, "ωB97M-V in C-PCM": 22.3}, "energy_without_thermal_terms_by_ωB97M-V_kJ_per_mol": -49.7, "centre": "Si3", "centre's_charge": 1.88, "centre's_neighbours": [{"atoms": "Si3–N2", "group": "NH(B), which leaves", "length_ang": 1.777, "bond_order": 0.65, "charge": -0.95, "hydrogen_bonds_accepted": 0}, {"atoms": "Si3–O4", "group": "OH", "length_ang": 1.696, "bond_order": 0.67, "charge": -0.89, "hydrogen_bonds_accepted": 1, "angle_from_the_leaving_atom": 118}, {"atoms": "Si3–O5", "group": "OH", "length_ang": 1.739, "bond_order": 0.56, "charge": -0.9, "hydrogen_bonds_accepted": 1, "angle_from_the_leaving_atom": 96}, {"atoms": "Si3–O6", "group": "OH", "length_ang": 1.692, "bond_order": 0.68, "charge": -0.88, "hydrogen_bonds_accepted": 1, "angle_from_the_leaving_atom": 121}, {"atoms": "Si3–F7", "group": "F", "length_ang": 1.771, "bond_order": 0.45, "charge": -0.68, "hydrogen_bonds_accepted": 0, "angle_from_the_leaving_atom": 88}], "imaginary_modes_counted_as_real_per_cm": ["10i"]}, {"point": "saddle 2", "what": "Between the two ends of its descents, Si3–N2 breaks and H16 moves from O6 to N2.", "unstable_mode_per_cm": "144i", "that_mode_mostly_changes": ["N2–Si3"], "free_energy_at_25_C_kJ_per_mol": {"ωB97M-V": 95.2, "PBE0-D3(BJ)": 92.5, "r²SCAN-D4": 84.0, "LC-ωPBE-D3(BJ)": 111.2, "CCSD(T)": 94.7, "ωB97M-V in C-PCM": 84.2}, "energy_without_thermal_terms_by_ωB97M-V_kJ_per_mol": 23.5, "centre": "Si3", "centre's_charge": 1.96, "centre's_neighbours": [{"atoms": "Si3–N2", "group": "NH(B), which leaves", "length_ang": 2.736, "bond_order": 0.12, "charge": -0.96, "hydrogen_bonds_accepted": 1}, {"atoms": "Si3–O4", "group": "OH", "length_ang": 1.624, "bond_order": 0.79, "charge": -0.94, "hydrogen_bonds_accepted": 0, "angle_from_the_leaving_atom": 87}, {"atoms": "Si3–O5", "group": "OH", "length_ang": 1.645, "bond_order": 0.71, "charge": -0.88, "hydrogen_bonds_accepted": 1, "angle_from_the_leaving_atom": 79}, {"atoms": "Si3–O6", "group": "OH", "length_ang": 1.639, "bond_order": 0.75, "charge": -0.92, "hydrogen_bonds_accepted": 0, "angle_from_the_leaving_atom": 75}, {"atoms": "Si3–F7", "group": "F", "length_ang": 1.629, "bond_order": 0.58, "charge": -0.61, "hydrogen_bonds_accepted": 0, "angle_from_the_leaving_atom": 172}]}, {"point": "the products' complex", "molecules": "SiH₂O₃F⁻ + BH₄N + 3 H₂O", "free_energy_at_25_C_kJ_per_mol": {"ωB97M-V": -16.8, "PBE0-D3(BJ)": -17.8, "r²SCAN-D4": -26.4, "LC-ωPBE-D3(BJ)": -8.5, "CCSD(T)": -18.0, "ωB97M-V in C-PCM": -20.0}, "energy_without_thermal_terms_by_ωB97M-V_kJ_per_mol": -84.3, "centre": "Si3", "centre's_charge": 1.93, "centre's_neighbours": [{"atoms": "Si3–N2", "group": "NH₂(B), which leaves", "length_ang": 3.634, "bond_order": 0, "charge": -0.77, "hydrogen_bonds_accepted": 0}, {"atoms": "Si3–O4", "group": "O", "length_ang": 1.578, "bond_order": 0.97, "charge": -1.08, "hydrogen_bonds_accepted": 3}, {"atoms": "Si3–O5", "group": "OH", "length_ang": 1.653, "bond_order": 0.71, "charge": -0.93, "hydrogen_bonds_accepted": 0}, {"atoms": "Si3–O6", "group": "OH", "length_ang": 1.639, "bond_order": 0.75, "charge": -0.95, "hydrogen_bonds_accepted": 0}, {"atoms": "Si3–F7", "group": "F", "length_ang": 1.632, "bond_order": 0.58, "charge": -0.61, "hydrogen_bonds_accepted": 0}]}], "barrier": {"at_25_C_kJ_per_mol": {"ωB97M-V": 95.2, "PBE0-D3(BJ)": 92.5, "r²SCAN-D4": 84.0, "LC-ωPBE-D3(BJ)": 111.2, "CCSD(T)": 94.7, "ωB97M-V in C-PCM": 84.2}, "range_over_the_methods_kJ_per_mol": 27.2, "that_range_as_percent_of_ωB97M-V's_barrier": 29, "by_ωB97M-V_it_runs": "from the separate reactants to saddle 2", "its_parts_by_ωB97M-V_kJ_per_mol": {"energy_in_a_vacuum": -78.3, "the_continuum": 101.8, "zero_point_energy": 11.5, "thermal_enthalpy": -5.6, "minus_T_times_entropy": 65.9}, "the_same_rise_by_the_structures'_B3LYP-D4_kJ_per_mol": 109.5}, "rates": [{"celsius": 25, "barrier_by_ωB97M-V_kJ_per_mol": 95.2, "log10_of_the_rate_per_second_with_1_mol_per_L_of_etchant": {"ωB97M-V": -3.9, "PBE0-D3(BJ)": -3.4, "r²SCAN-D4": -1.9, "LC-ωPBE-D3(BJ)": -6.7, "CCSD(T)": -3.8, "ωB97M-V in C-PCM": -2.0}, "log10_of_the_dilute_rate_constant_from_the_separate_reactants_by_ωB97M-V_L_per_mol_s": -3.9}, {"celsius": 80, "barrier_by_ωB97M-V_kJ_per_mol": 106.9, "log10_of_the_rate_per_second_with_1_mol_per_L_of_etchant": {"ωB97M-V": -2.9, "PBE0-D3(BJ)": -2.5, "r²SCAN-D4": -1.3, "LC-ωPBE-D3(BJ)": -5.3, "CCSD(T)": -2.9, "ωB97M-V in C-PCM": -1.3}}], "net_reaction": {"about": "That bond's reaction with the neutral reagent, between separate molecules in the continuum with no explicit water, each at 1 mol/L but for water, which is pure. Against eight measured equilibria, ωB97M-V's net reactions are 28 kJ/mol (109%) too favourable for the four in which HF replaces a borate's OH, and 6 (47%) off on average for the rest. Against the NBS tables (Wagman et al., J. Phys. Chem. Ref. Data 11, Suppl. 2, 1982), ωB97M-V in SMD hydrates a lone HF 14 kJ/mol (43%) too weakly, and a water 4 kJ/mol (16%) too strongly, which by itself makes the side with HF too high.", "smiles": "BN[Si](O)(O)O + F >> BN + O[Si](O)(O)F", "free_energy_at_25_C_kJ_per_mol": {"ωB97M-V": -91.5, "PBE0-D3(BJ)": -88.5, "r²SCAN-D4": -96.7, "LC-ωPBE-D3(BJ)": -88.7, "CCSD(T)": -91.1, "ωB97M-V in C-PCM": -93.2}, "energy_without_thermal_terms_by_ωB97M-V_kJ_per_mol": -85.7}, "other_saddles_or_held_points": {"about": "These are the structures' own B3LYP-D4 energies, with no thermal terms, above the reactants' complex. None is on the paths above.", "list": [{"between": ["the reactants' complex", "an adduct"], "is_a_saddle": true, "energy_kJ_per_mol": 84.5, "changing_bonds_ang": ["Si–O 1.92", "F–H 1.18", "O–H 1.17"]}, {"between": ["an adduct", "a side reaction's product"], "is_a_saddle": true, "energy_kJ_per_mol": 164.2, "changing_bonds_ang": ["N–Si 2.64", "N–H 1.86"]}]}, "starts_in_the_search": 7484, "series": ["Si(OH)₃ bound to N, in which what changes is the group that leaves", "Si(OH)₃–NHBH₂ with each etchant"], "structures_ang": {"the separate cluster": ["B -0.529 1.111 1.648", "N 0.400 0.400 0.871", "Si 0.089 -0.394 -0.631", "O 1.532 -1.084 -0.985", "O -1.148 -1.463 -0.547", "O -0.454 0.610 -1.805", "H -0.183 1.625 2.686", "H -1.674 1.200 1.268", "H 1.357 0.346 1.222", "H 1.635 -1.573 -1.815", "H -1.106 -2.162 0.122", "H 0.081 1.384 -2.036"], "the reactants' complex": ["B 1.700 3.035 1.256", "N 1.163 2.607 0.037", "Si 0.381 1.087 -0.282", "O -0.088 1.234 -1.841", "O -0.933 0.876 0.675", "O 1.454 -0.117 -0.030", "F 0.586 -2.386 0.726", "O -1.341 -0.895 -2.896", "O -0.834 -1.133 2.481", "O -1.351 -2.770 -0.941", "H 2.225 4.121 1.347", "H 1.633 2.308 2.223", "H 1.235 3.248 -0.754", "H -0.548 0.456 -2.258", "H -0.905 0.188 1.392", "H 1.128 -1.028 0.248", "H -0.848 -1.280 -3.637", "H -1.338 -1.597 -2.191", "H -0.259 -1.700 1.893", "H -0.289 -0.930 3.256", "H -0.606 -2.635 -0.287", "H -2.163 -2.690 -0.418"], "saddle 1": ["B -0.360 2.803 1.606", "N -0.580 1.607 0.916", "Si -0.270 -0.058 1.379", "O 0.122 0.094 3.011", "O -1.580 -1.040 1.662", "O 1.151 -0.715 0.850", "F -0.935 -0.382 -0.660", "O -0.554 -2.763 -1.709", "O 1.927 -1.408 -1.819", "O 0.406 0.860 -2.554", "H 0.105 2.806 2.722", "H -0.636 3.855 1.071", "H -0.959 1.705 -0.024", "H 0.921 0.602 3.201", "H -2.042 -1.264 0.842", "H 1.295 -0.894 -0.102", "H -0.585 -3.418 -0.996", "H -0.778 -1.899 -1.274", "H 1.563 -0.589 -2.220", "H 1.183 -2.044 -1.889", "H -0.155 0.465 -1.838", "H 0.760 1.677 -2.171"], "intermediate 1": ["B 3.224 -0.362 0.707", "N 2.501 -0.235 -0.481", "Si 0.768 -0.101 -0.849", "O -0.111 -1.536 -1.055", "O 0.256 0.045 0.807", "O 0.044 1.396 -1.161", "F 1.202 -0.178 -2.564", "O -2.257 0.313 1.670", "O -2.111 2.632 0.070", "O -2.715 -1.826 -0.122", "H 4.431 -0.470 0.663", "H 2.676 -0.376 1.786", "H 3.071 -0.263 -1.326", "H -0.033 -1.895 -1.950", "H 0.719 -0.547 1.415", "H 0.098 1.642 -2.095", "H -2.335 1.945 0.730", "H -1.300 0.208 1.401", "H -2.266 0.255 2.637", "H -1.330 2.240 -0.385", "H -2.736 -1.136 0.573", "H -1.798 -1.752 -0.474"], "saddle 2": ["B -1.091 0.120 -2.360", "N -1.624 -0.265 -1.146", "Si -1.071 1.229 1.078", "O -0.978 -0.177 1.885", "O 0.211 1.592 0.114", "O -2.544 1.735 0.566", "F -0.828 2.291 2.289", "O 2.503 -1.771 -0.029", "O 2.753 0.806 0.907", "O -0.246 -2.151 0.264", "H -1.598 -0.083 -3.458", "H -0.010 0.718 -2.386", "H 1.861 1.149 0.668", "H -0.709 -0.988 1.370", "H 0.154 1.248 -0.801", "H -2.771 1.244 -0.246", "H 3.014 -2.370 0.537", "H 2.651 -0.870 0.350", "H 2.783 0.849 1.875", "H -0.668 -1.502 -0.378", "H 0.727 -2.047 0.142", "H -2.517 -0.758 -1.242"], "the products' complex": ["B -1.731 -0.484 2.201", "N -1.580 -0.730 0.847", "Si 1.373 1.244 0.078", "O 1.218 -0.297 -0.222", "O 1.468 1.650 1.678", "O 0.241 2.208 -0.613", "F 2.809 1.818 -0.442", "O 1.662 -2.074 1.711", "O -1.225 1.123 -2.624", "O 0.030 -1.267 -2.338", "H -2.827 -0.545 2.714", "H -0.756 -0.208 2.867", "H -2.356 -0.964 0.234", "H -0.291 1.837 -1.364", "H 0.767 1.297 2.248", "H -0.806 0.222 -2.643", "H 0.954 -1.905 2.351", "H 1.503 -1.401 0.988", "H -1.017 1.519 -3.483", "H -0.674 -0.683 0.373", "H 0.697 -1.445 -3.017", "H 0.543 -0.918 -1.541"]}, "run_times": ["search by a learned potential (OrbMol-v2) plus a model of solvation, 3 runs (10 to 22 atoms): 90 to 1,368 s each on 16 vCPUs (AMD EPYC, Intel Xeon).", "convergence of saddles, with the descents to their ends, by B3LYP-D4 in C-PCM water, in PySCF, 8 runs (22 atoms): 121 to 489 s each on 8 vCPUs (AMD EPYC, Intel Xeon).", "relaxation of the lowest candidates by B3LYP-D4 in C-PCM water, in PySCF, 3 runs (22 atoms): 307 to 354 s each on 8 vCPUs (Intel Xeon).", "vibrations by B3LYP-D4 in C-PCM water, in PySCF, 5 runs (22 atoms): 316 to 790 s each on 16 vCPUs (AMD EPYC, Intel Xeon).", "relaxation of the lowest candidates by B3LYP-D4 in C-PCM water, in PySCF, 5 runs (2 to 12 atoms): 12 to 150 s each on 4 vCPUs (AMD EPYC, Intel Xeon).", "vibrations by B3LYP-D4 in C-PCM water, in PySCF, 5 runs (2 to 12 atoms): 7 to 208 s each on 4 vCPUs (AMD EPYC, Intel Xeon).", "search by a learned potential (OrbMol-v2) plus a model of solvation, 3 runs (2 to 8 atoms): 11 to 142 s each on 4 vCPUs (AMD EPYC, Intel Xeon).", "def2-TZVPD single points in PySCF, in four functionals in SMD water, and in ωB97M-V also in C-PCM and a vacuum, 10 runs (2 to 22 atoms): 11 to 582 s each on 4 vCPUs (AMD EPYC, Intel Xeon)."]}